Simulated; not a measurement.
{"material": "amorphous In₁₀Te₅₇Se₃₃", "family": "infrared chalcogenide glasses", "design": {"base": "Te", "second": "Se", "second_percent": 33, "third": "In", "third_percent": 10, "fourth": null, "fourth_percent": 0}, "nominal_atomic_percent": {"In": 10.0, "Se": 33.0, "Te": 57.0}, "method": "One cell of this glass. A learned potential (a NEP) made a melt of about 100 atoms at 1400 K. The DFT code then cooled it on r²SCAN+rVV10's own forces, from 1200 to 300 K at 14 K/ps under 0.3 GPa, at Γ, with large-core PAW datasets, a cutoff of 300 eV, a smearing of 0.15 eV, steps of 10 fs and a loose convergence of the electrons. It then relaxed the atoms and the volume at 0 K, with its usual datasets. One cell's values scatter about the glass's. The load was chosen to bring six trial glasses near their measured densities when a learned potential cooled them. So fast a quench leaves more disorder than a real glass has, and the composition may really crystallise or unmix. The DFT code calculated the cells in r²SCAN+rVV10 at Γ, without spin. A cell counts as relaxed if no force is over 0.15 eV/Å. A learned potential proposes how the ions follow a strain or a field, and directions in which it slides are pinned. That can leave one cell's modulus a fifth too high. The moduli are Voigt's averages, an upper bound. Neighbours are counted within 0.4 Å of the sum of their covalent radii but not across four-membered rings, and their means are over the atoms. The mean bond length averages each kind of bond's median. The formation energy is from the elements' crystals, in the same build and at the same cutoff but on their own k-meshes, with no correction. The electrons' responses are plain r²SCAN's. ε∞ and the Born charges are by perturbation theory, on a shifted 2×2×2 mesh. The spectrum is the DFT code's, of independent electrons on a 2×2×2 mesh, with the empty bands raised by HSE06's shift. Tauc's line is fitted where α is 100,000 to 400,000 per cm. The index is at 1550 nm, from that spectrum alone. The index leaves out the defects' absorption, below the Tauc gap or under 0.25 eV in r²SCAN. From that cut up to the foot of the range of Tauc's fit, or to 0.2 eV above the cut if that is higher, ε₂ is capped by a curve of Tauc's form, (1 − cut/E)², which is scaled to meet the spectrum there, so that ε₂ falls to zero with no step. That shape is a choice. The cut, and the share of ε₂ that the cap keeps, are the whole glass's. A nearly gapless cell's index can be a fifth from the others'. The gap between a cell's HSE06 levels is left out where its gap at Γ in r²SCAN+rVV10 is under 0.25 eV, as such a cell may have a lower state with spin.", "check_against_measurements": "None of these values has been checked against measurements.", "atoms_in_the_cell": {"In": 10, "Se": 33, "Te": 57}, "density_g_per_cm3": 5.281, "youngs_modulus_gpa": null, "mean_coordination": 2.38, "mean_bond_length_angstrom": 2.681, "formation_energy_ev_per_atom": -0.049, "refractive_index": 3.554, "tauc_gap_ev": 0.926, "bulk_modulus_gpa": null, "shear_modulus_gpa": null, "hse06_gap_between_levels_at_gamma_ev": null, "failures": ["It gave no response to a field. Its gap in r²SCAN is under 0.25 eV, at Γ or on a 2×2×2 mesh, which is too narrow for a response to a field."], "structure_relaxed_by_dft": {"cubic_cell_side_angstrom": 15.136, "positions_angstrom": {"In": [[8.332, 5.019, 8.221], [9.832, 13.116, 5.379], [9.919, 14.294, 11.983], [3.432, 10.732, 1.568], [14.492, 0.292, 11.044], [14.642, 10.503, 0.476], [11.132, 10.446, 3.053], [0.032, 12.989, 8.144], [11.414, 10.908, 7.806], [13.18, 11.419, 11.287]], "Se": [[10.918, 10.221, 10.552], [12.047, 11.713, 5.148], [4.693, 0.295, 5.918], [13.035, 7.197, 10.548], [8.71, 11.386, 2.569], [7.432, 2.784, 7.175], [7.207, 14.324, 12.189], [10.761, 2.244, 14.912], [1.281, 12.417, 1.278], [0.514, 3.079, 3.882], [7.837, 11.587, 4.782], [7.811, 5.021, 10.767], [1.174, 13.808, 10.263], [12.477, 11.822, 1.248], [12.732, 13.811, 12.118], [0.013, 8.882, 2.46], [5.314, 6.234, 2.665], [10.554, 14.436, 14.558], [13.892, 14.396, 6.399], [3.541, 3.866, 7.291], [2.764, 10.692, 9.677], [13.62, 1.983, 9.201], [11.15, 7.871, 2.794], [9.83, 13.059, 8.009], [10.928, 4.97, 7.883], [2.573, 8.658, 0.231], [13.926, 10.792, 8.75], [10.001, 1.028, 10.178], [11.314, 8.94, 14.168], [10.803, 8.476, 7.035], [10.054, 0.095, 3.928], [1.372, 4.093, 8.237], [6.966, 0.48, 14.163]], "Te": [[10.319, 4.245, 11.326], [0.879, 6.228, 5.121], [14.144, 6.666, 1.631], [13.953, 6.867, 12.913], [2.438, 4.397, 2.777], [9.637, 7.741, 0.578], [11.751, 4.634, 0.252], [5.633, 6.089, 13.82], [0.026, 12.967, 3.486], [0.238, 1.733, 13.326], [10.793, 11.461, 14.312], [4.465, 6.878, 10.133], [0.029, 1.8, 1.654], [6.361, 4.784, 4.533], [3.451, 6.299, 6.052], [9.862, 4.143, 2.697], [7.687, 0.787, 4.525], [4.178, 9.78, 4.096], [14.966, 9.984, 12.895], [2.27, 14.976, 13.789], [3.213, 11.784, 13.128], [5.892, 14.676, 2.77], [10.524, 7.017, 10.961], [13.526, 14.977, 2.456], [3.686, 9.025, 13.116], [12.265, 3.9, 4.091], [6.408, 11.326, 7.869], [6.976, 5.248, 0.93], [11.234, 2.909, 6.399], [3.973, 1.035, 8.304], [1.125, 5.316, 0.495], [8.778, 2.967, 13.455], [1.545, 3.915, 10.785], [3.322, 8.558, 8.248], [8.302, 14.175, 0.703], [5.071, 2.806, 12.522], [2.088, 6.547, 11.569], [5.049, 11.781, 10.229], [2.434, 14.637, 4.921], [7.508, 8.06, 13.178], [12.939, 8.167, 5.722], [13.116, 4.145, 12.891], [1.787, 10.262, 5.282], [6.005, 2.202, 1.633], [11.593, 15.052, 8.509], [2.564, 12.504, 6.775], [7.464, 9.675, 0.32], [5.206, 12.193, 15.059], [9.034, 11.58, 11.645], [3.811, 0.398, 11.631], [6.638, 1.314, 9.113], [6.926, 7.212, 6.977], [3.95, 2.936, 15.005], [0.047, 1.378, 7.219], [14.617, 6.816, 7.446], [7.848, 9.152, 8.746], [8.764, 6.114, 4.438]]}}, "notes_on_the_results": {"why_null": "Values of hse06_gap_between_levels_at_gamma_ev that aren't known to be sound are left out. Values of youngs_modulus_gpa, bulk_modulus_gpa and shear_modulus_gpa that aren't known to be sound are left out."}, "run_times": ["melt and quench on a learned NEP in LAMMPS, and an anneal on PET-MAD-S 1.6, of which only 4 hot melts are used here, 6 runs (100 atoms): 889 to 1,109 s each on 4 vCPUs (AMD EPYC).", "r²SCAN+rVV10 dynamics in the DFT code, for one of a quench's four stages, 16 runs (100 atoms): 167 to 236 s each on one H100.", "r²SCAN+rVV10 relaxation, 4 runs (100 atoms): 138 to 224 s each on 8 vCPUs (AMD EPYC).", "r²SCAN optical spectrum and HSE06 levels in the DFT code, 4 runs (100 atoms): 117 to 161 s each on 16 vCPUs (AMD EPYC).", "r²SCAN+rVV10 elastic constants in the DFT code, with the ions' moves proposed by the learned potential PET-MAD-S 1.6, 4 runs (100 atoms): 257 to 576 s each on 16 vCPUs (AMD EPYC, Intel Xeon).", "r²SCAN response to a field in the DFT code, 2 runs (100 atoms): 24 to 29 s each on one H100.", "r²SCAN+rVV10 force constants in the DFT code, along moves proposed by the learned potential PET-MAD-S 1.6, 2 runs (100 atoms): 145 to 171 s each on 16 vCPUs (AMD EPYC)."]}